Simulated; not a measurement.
{"formula": "BaAu2Zn9", "space_group": "I4_1/amd", "property": "electric field gradients and quadrupole couplings", "method": {"name": "r²SCAN", "program": "dft", "known_error": "These runs use's own PAW data, which differ from the ground state's."}, "notes": ["The gradients are for atoms at rest. Vzz is the tensor's principal value of largest size. A coupling is the size of eQVzz/h, for the isotope's tabulated quadrupole moment Q (Stone, IAEA, INDC(NDS)-0833, 2021). A site's number counts its element's sites in the structure's order.", "Spin–orbit coupling is left out, which can move the gradients at and beside Au. In our tests it moved some heavy elements' by next to nothing, and Bi's in Bi₂Se₃ by over half."], "caution": "Some of these results are doubtful; see the notes after them.", "structure": {"origin_choice": 2, "cell": {"a": 10.881, "c": 6.98}, "sites": [["Ba", "4a", 0, 0.75, 0.125], ["Au", "8d", 0, 0, 0.5], ["Zn", "4b", 0, 0.25, 0.375], ["Zn", "32i", 0.1247, 0.0404, 0.1824]], "relaxed_in": "r²SCAN", "starting_structure": "a calculated one from the Alexandria database"}, "values": {"sites": {"Ba": {"Vzz_1e21_V_per_m2": -0.75, "asymmetry": 0.0, "isotope": "137Ba", "quadrupole_coupling_size_MHz": 4.29, "highest_NQR_line_MHz": 2.15}, "Au": {"Vzz_1e21_V_per_m2": 15.4, "asymmetry": 0.34, "Vzz_axis": "towards a neighbouring Zn", "isotope": "197Au", "quadrupole_coupling_size_MHz": 203, "highest_NQR_line_MHz": 104}, "Zn1": {"Vzz_1e21_V_per_m2": 2.39, "asymmetry": 0.0, "isotope": "67Zn", "quadrupole_coupling_size_MHz": 7.05, "highest_NQR_line_MHz": 2.11}, "Zn2": {"Vzz_1e21_V_per_m2": -3.49, "asymmetry": 0.79, "isotope": "67Zn", "quadrupole_coupling_size_MHz": 10.3, "highest_NQR_line_MHz": 2.82}}}, "ground_state": {"method": "r²SCAN", "program": "dft", "energy_above_hull_meV_per_atom": 23, "magnetic_order": "none"}, "notes_on_the_results": {"notes": ["By Löwdin's projections in the DFT code, Au's d orbitals hold 9.75 electrons, and dxy + dx²−y² − (dxz + dyz)/2 − dz² is −0.02, with z along the axis of Vzz. These counts move charge from anions to cations, so they compare only between sites with like neighbours, and to about 0.03 electron. A positive imbalance makes Vzz more positive, but uneven p orbitals, which aren't counted, often outweigh it.", "The gradient at Au is less sure than the known error says. Those of linear gold(I) were 11 to 38% too small, and those of square-planar gold(III) up to 1.9 mm/s off, most of all where the measured one is near zero.", "At Ba, Zn1 and Zn2, a coarser mesh of k-points may change the gradient by up to a quarter, or by 0.04 × 10²¹ V/m² where it is small."]}, "run_times": {"this_property": ["r²SCAN single point with electric field gradients (24 atoms, 500 k-points): 2.7 min on 4 vCPUs (Intel Xeon).", "r²SCAN single point with electric field gradients on a coarser k-mesh as a check (24 atoms, 256 k-points): 98 s on 4 vCPUs (Intel Xeon).", "r²SCAN single point (24 atoms, 256 k-points): 28 s on 16 vCPUs (Intel Xeon).", "Together these used 25 vCPU-minutes."]}}